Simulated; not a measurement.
{"material": "amorphous Hf₉₁La₉ oxide", "nominal_atomic_percent": {"Hf": 30.8, "La": 3.05, "O": 66.16}, "how_its_cells_were_made": "The learned potential PET-MAD-S 1.6 cooled 6 melts of about 100 atoms (starting temperature 4200 to 4500 K) at 93 to 99 K/ps, with its pressure corrected to DFT's, to 45% of their starting temperature, and then to 300 K in a few ps. VASP, in r²SCAN+rVV10 without spin, then relaxed each glass's atoms and volume at 0 K. Springs kept the hot anions from pairing. So fast a quench leaves more disorder than a real glass has, and the composition may really crystallise or unmix.", "cell": "Number 6 of 6. One cell's values scatter about the glass's.", "atoms_in_the_cell": {"Hf": 31, "La": 2, "O": 65}, "structure": {"method": "A learned potential's quench, last relaxed in r²SCAN+rVV10 by our DFT code.", "cubic_cell_side_angstrom": 10.711, "positions_angstrom": {"Hf": [[9.81, 3.03, 0.15], [10.0, 0.43, 2.13], [7.78, 5.56, 2.54], [7.27, 7.61, 5.73], [1.92, 8.06, 8.78], [1.66, 3.57, 2.64], [8.46, 0.19, 5.75], [0.59, 6.67, 0.7], [10.56, 8.32, 6.23], [4.3, 8.44, 0.54], [6.67, 10.63, 2.71], [4.16, 6.1, 3.73], [3.76, 5.22, 0.37], [9.7, 6.03, 8.35], [8.89, 2.85, 7.49], [5.21, 5.88, 7.79], [4.69, 2.37, 9.06], [1.46, 3.4, 8.94], [6.21, 9.77, 8.29], [9.85, 8.12, 3.18], [6.93, 4.64, 10.24], [4.67, 2.25, 1.87], [6.45, 4.07, 5.2], [4.67, 0.61, 5.23], [3.43, 3.26, 5.73], [3.83, 8.28, 6.1], [9.57, 0.1, 9.03], [9.47, 2.81, 4.26], [2.39, 10.59, 3.05], [1.17, 5.49, 5.53], [2.27, 0.37, 10.48]], "La": [[7.69, 8.07, 0.25], [1.41, 0.63, 6.86]], "O": [[1.13, 2.55, 0.05], [1.8, 8.97, 6.86], [1.02, 0.11, 1.29], [5.92, 5.16, 3.55], [7.35, 9.45, 6.64], [0.31, 4.14, 4.2], [10.1, 1.79, 5.88], [9.37, 1.03, 0.18], [2.7, 6.84, 5.07], [1.48, 5.03, 1.34], [3.33, 9.71, 4.66], [4.66, 0.48, 3.08], [0.0, 7.47, 9.61], [6.64, 6.07, 1.05], [9.82, 4.56, 6.95], [5.23, 7.55, 4.73], [3.17, 9.39, 9.64], [6.57, 0.07, 4.74], [5.93, 9.09, 1.65], [2.59, 1.83, 2.49], [6.97, 5.66, 6.37], [10.53, 2.05, 8.49], [8.7, 9.55, 2.06], [3.21, 9.81, 1.4], [7.73, 2.59, 5.79], [10.4, 2.52, 2.33], [8.42, 4.15, 1.1], [0.44, 10.2, 3.66], [2.66, 1.47, 5.05], [8.97, 7.37, 6.98], [5.69, 8.62, 9.82], [10.07, 10.12, 7.03], [4.6, 4.9, 6.05], [8.2, 0.94, 7.72], [5.04, 2.7, 4.44], [9.11, 9.08, 4.9], [8.7, 0.98, 3.69], [9.4, 6.67, 1.66], [6.59, 1.59, 1.78], [0.82, 8.01, 2.04], [3.94, 1.47, 0.17], [8.0, 7.14, 3.79], [3.71, 4.09, 2.08], [0.79, 10.17, 9.22], [8.15, 4.21, 3.98], [2.59, 1.64, 8.7], [0.01, 4.72, 9.72], [5.33, 3.56, 0.23], [7.97, 6.16, 9.33], [5.82, 0.82, 9.05], [8.38, 3.35, 9.38], [3.41, 7.03, 7.78], [1.84, 3.9, 6.85], [4.53, 2.11, 6.92], [2.52, 6.95, 10.47], [0.05, 7.01, 4.66], [3.19, 4.18, 9.43], [5.96, 3.98, 8.41], [4.62, 10.08, 6.86], [8.14, 9.5, 9.26], [0.74, 6.67, 7.26], [4.01, 6.81, 1.87], [5.13, 6.0, 9.82], [2.68, 4.54, 4.24], [5.73, 7.74, 7.22]]}}, "density": {"method": "The volume that VASP's r²SCAN+rVV10 gave after the learned potential's quench.", "known_error": "It was 4% from the measured density (root mean square) in 45 oxide glasses and dense films.", "g_per_cm3": 9.26}, "thermal_conductivity": {"method": "Calculated by the harmonic theory of Allen and Feldman, in r²SCAN+rVV10 without spin, by our plane-wave PAW DFT code. That relaxed the cell's atoms again at its volume, to 0.003 eV/Å, and found its force constants by perturbation theory, at 500 eV and Γ. They were interpolated to 4×4×4 wavevectors, with the long-ranged forces of the Born charges. A mode's diffusivity sums its couplings to the others by the heat flux, and we gave that sum's delta function a Gaussian's standard deviation of 1.1 meV, which is four spacings of the lower half of the modes. The modes have Bose–Einstein statistics, and the structure is frozen at every temperature. Anharmonicity, the long free paths of sound waves, any electrons' heat and a film's interfaces are left out.", "known_error": "It usually reads low, and it failed its check on films. For about 55 bulk oxide glasses at room temperature, it gave a median 0.8 of the measured value, and 0.65 to 1.1 for eight in ten. About a quarter of those were measured as diffusivities, which we multiplied by our own heat capacities. For 19 oxide and nitride films the median was 0.8 too, but that range was 0.5 to 1.6, and it predicted the changes between one laboratory's films no better than assuming none. In–Zn and In–Ga–Zn oxides read 0.45 to 0.75, and no oxide of Hf or Zr could be checked. Other temperatures are nearly unchecked, and the cold values can be much lower still, as Si₃N₄'s was at 100 K.", "cautions": ["Some of these results are doubtful; see the notes after them."], "at_300_k_w_per_m_k": 0.835, "along_x_y_and_z_at_300_k_w_per_m_k": [0.794, 0.846, 0.866], "by_temperature_w_per_m_k": {"100 K": 0.417, "150 K": 0.572, "200 K": 0.689, "250 K": 0.774, "300 K": 0.835, "400 K": 0.912, "500 K": 0.954, "600 K": 0.979}, "notes_on_the_results": {"cautions": ["In this cell, some interpolated modes away from Γ are imaginary, and are left out."]}}, "dielectric_response": {"method": "Perturbation theory in r²SCAN+rVV10 by our DFT code, on a shifted 2×2×2 mesh, with the ions' part from the harmonic modes at Γ. One soft mode can dominate that part in a cell.", "known_error": "These weren't themselves checked against measurements. In 356 oxide cells both constants were a median 2% above those of a method in VASP, whose static constant erred by about 25% against measured oxides. That one was 1.6 to 1.8 times too high for five of nine films with much La or Zr, and only 0.4 to 0.6 of the four highest measured constants, those of Nb₂O₅, SrTa₂O₆, LaLuO₃ and a bismuth borate.", "electronic_dielectric_constant": 4.37, "static_dielectric_constant": 20.9, "mean_born_charges_e": {"Hf": 4.99, "La": 4.27, "O": -2.51}}, "run_times": ["r²SCAN+rVV10 relaxation, perturbation theory with a field and Allen–Feldman sums in our DFT code (98 atoms): 947 s on 16 vCPUs (AMD EPYC)."]}